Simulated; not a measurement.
{"formula": "Na2HPO3", "space_group": "P2_1/c", "property": "Bader charges", "method": {"name": "r²SCAN, with Bader's analysis of the density", "program": "our DFT code", "known_error": "In our tests on over 100 crystals, our DFT code's and VASP's mean charges of an element differed by 0.01 e in the median, and by about 0.3 e at most, in perchlorates, where our DFT code's match a calculation with all the electrons."}, "notes": ["A Bader charge is not an oxidation state: in a salt it's usually smaller, and in an alloy it also counts how the atoms share the space.", "Our own script averages the atoms' charges, and gives any maximum of the density on a bond between two like atoms of a non-metal or metalloid to those atoms.", "The remaining notes are on the crystal's structure and ground state.", "The gap in r²SCAN is typically 20 to 30% too narrow, by our tests."], "structure": {"cell": {"a": 4.987, "b": 6.92, "c": 10.723, "beta": 115.47}, "sites": [["Na", "4e", 0.0258, 0.0615, 0.2552], ["Na", "4e", 0.381, 0.1957, 0.6056], ["H", "4e", 0.4246, 0.5692, 0.5864], ["P", "4e", 0.2573, 0.7383, 0.5729], ["O", "4e", 0.0117, 0.1851, 0.9017], ["O", "4e", 0.1694, 0.6902, 0.9252], ["O", "4e", 0.4631, 0.6232, 0.1846]], "relaxed_in": "r²SCAN", "starting_structure": "a calculated one from the Materials Project"}, "values": {"mean_charges_e": {"Na": 0.89, "H": -0.62, "P": 3.66, "O": -1.6}, "mean_basin_volumes_Å3": {"Na": 8.6, "H": 9.3, "P": 3.6, "O": 17.8}}, "ground_state": {"method": "r²SCAN", "program": "our DFT code", "energy_above_hull_meV_per_atom": 0, "magnetic_order": "none"}, "run_times": {"this_property": ["Our DFT code, r²SCAN single point with Bader charges (28 atoms, 120 k-points): 10 s on 16 vCPUs (AMD EPYC)."]}}